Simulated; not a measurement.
{"formula": "Na4Fe2O5", "space_group": "P2_1/c", "property": "relaxed structure and formation energy", "method": {"name": "r²SCAN+U (U = 2.5 eV on Fe)", "program": "dft", "known_error": "On oxides and halides with a U in our tests, it missed measured formation enthalpies by 0.03 eV per atom and volumes by 1% on average. Its competing phases and elements may have used any of our builds. Put on one zero, their energies agreed within 0.13 meV per atom in nine of ten, but about one magnetic run in fifty ended in another state."}, "notes": ["The hull is built from a list of measured and predicted phases of these elements, in the same method. Most of those were relaxed by a learned potential and then loosely by DFT, which in a few left the potential's cell as it was.", "The energies of the metals with a U, and of O₂, F₂ and Cl₂, each have a shift that is fitted to measured formation enthalpies.", "A label such as Na1 counts that element's sites, in the structure's order.", "The formation energy is relative to bcc Na, Fe's fitted energy and O₂'s fitted energy.", "In our tests on oxides, the gap in r²SCAN with a U missed measured ones by 0.5 eV on average, and was about as often too wide as too narrow.", "r²SCAN+U can choose the wrong magnetic order, or give one to a crystal that really has none."], "structure": {"cell": {"a": 9.084, "b": 5.669, "c": 12.959, "beta": 118.18}, "sites": [["Na", "4e", 0.1064, 0.1142, 0.1239], ["Na", "4e", 0.2006, 0.5924, 0.0382], ["Na", "4e", 0.3038, 0.0732, 0.9647], ["Na", "4e", 0.3717, 0.6196, 0.8669], ["Fe", "4e", 0.0416, 0.6144, 0.1987], ["Fe", "4e", 0.4557, 0.1589, 0.797], ["O", "4e", 0.0513, 0.2398, 0.9447], ["O", "4e", 0.0807, 0.6697, 0.8213], ["O", "4e", 0.2573, 0.5123, 0.241], ["O", "4e", 0.3903, 0.0645, 0.2025], ["O", "4e", 0.4676, 0.7396, 0.0519]], "relaxed_in": "r²SCAN+U (U = 2.5 eV on Fe)", "before_relaxation": {"source": "a measured one from the Crystallography Open Database", "space_group": "P2_1/c", "cell": {"a": 9.178, "b": 5.679, "c": 13.062, "beta": 118.36}, "sites": [["Na", "4e", 0.1046, 0.1156, 0.1205], ["Na", "4e", 0.2004, 0.5885, 0.0376], ["Na", "4e", 0.3014, 0.0736, 0.9636], ["Na", "4e", 0.3768, 0.6201, 0.8679], ["Fe", "4e", 0.043, 0.6192, 0.1993], ["Fe", "4e", 0.4553, 0.1507, 0.7982], ["O", "4e", 0.0467, 0.24, 0.9435], ["O", "4e", 0.083, 0.658, 0.8187], ["O", "4e", 0.2555, 0.5094, 0.245], ["O", "4e", 0.3966, 0.085, 0.1979], ["O", "4e", 0.4963, 0.7395, 0.0546]]}}, "values": {"formation_energy_eV_per_atom": -1.723, "energy_above_hull_meV_per_atom": 9, "band_gap_eV": 2.77, "gap_is_direct": false, "least_direct_gap_eV": 3.0, "density_g_per_cm3": 3.2, "volume_Å3_per_atom": 13.37, "magnetic_order": "antiferromagnetic", "kind_of_order_is_decided_in_this_method": true, "net_moment_μB_per_formula_unit": 0.0, "dimensions_of_bonding": 3, "is_polar": false, "nearest_neighbours_Å": {"Fe–O": 1.83, "Na–O": 2.24}, "neighbours": {"Na1 and Na4": "5 O at 2.24 to 2.70 Å [more O from 3.12 Å]", "Na2": "5 O at 2.40 to 2.58 Å", "Na3": "6 O (3 at 2.34 to 2.43 and 3 at 2.77 to 3.04 Å)", "Fe1 and Fe2": "4 O at 1.83 to 1.90 Å [FeO₄ tetrahedron, angles 101 to 124°]", "O1 and O5": "1 Fe at 1.83 to 1.84 Å and 5 Na at 2.24 to 2.58 Å", "O2": "2 Fe at 1.90 Å (124° apart) and 5 Na (3 at 2.44 to 2.53 and 2 at 3.04 to 3.12 Å)", "O3": "2 Fe at 1.86 and 1.87 Å (165° apart) and 4 Na at 2.47 to 2.77 Å", "O4": "2 Fe at 1.88 and 1.90 Å (123° apart) and 3 Na (1 at 2.30, 1 at 2.45 and 1 at 2.80 Å)"}, "shortest_distances_of_other_pairs_Å": {"Na–Fe": 2.98, "Na–Na": 3.06, "Fe–Fe": 3.33}, "lowest_mixture_of_other_formulas": [{"formula": "Na3FeO3", "space_group": "P2_1/c", "share_of_atoms": 0.636, "formation_energy_eV_per_atom": -1.695, "structure_is_from": "the Materials Project"}, {"formula": "NaFeO2", "space_group": "R-3m", "share_of_atoms": 0.364, "formation_energy_eV_per_atom": -1.797, "structure_is_from": "the Materials Project"}], "energy_above_that_mixture_meV_per_atom": 9}, "measured": ["Measured at an unlisted temperature: a = 9.178 Å, b = 5.679 Å, c = 13.062 Å and β = 118.36° (Brachtel and Hoppe, Zeitschrift für anorganische und allgemeine Chemie 446, 97, 1978; COD 1534305). The relaxed volume is 1.8% smaller. In the measured cell, the relaxed fractional coordinates put every atom within 0.25 Å of its measured place.", "Measured: volume 13.62 Å³/atom (diffraction)."], "notes_on_the_results": {"notes": ["DFT reaches this structure both by itself and after a learned potential has taken the relaxation's first steps. No distortion of lower symmetry was looked for, except any that an order of spins or orbitals brings, so the crystal may be unstable against one.", "Through its 5 to 6 O, each Na shares a face with 0 to 1 Na, edges with 2 to 5 Na and 2 to 3 Fe, and corners with 6 to 9 Na (Na–O–Na 85 to 177°) and 3 to 4 Fe. Through its 4 O, Fe1 shares edges with 5 Na, and corners with 7 Na and 3 Fe (Fe–O–Fe 124 to 165°). Through its 4 O, Fe2 shares edges with 4 Na, and corners with 7 Na and 3 Fe (Fe–O–Fe 123 to 165°).", "Another structure of this formula, one built by analogy with a form of Na₄Mn₂O₅, in space group Fddd, lies 16 meV per atom above the crystal.", "The relaxed crystal is itself among the listed phases, one from the Materials Project, and the Materials Project or the COD lists a sample in its space group.", "Occupations of the d shells' natural orbitals, out of 1 for each spin, with U = 2.5 eV on Fe: Fe1, majority 1.00 × 2, 0.99 × 3 and minority 0.25, 0.24, 0.21, 0.14 × 2; Fe2, majority 1.00, 0.99 × 3, 0.98 and minority 0.25, 0.23, 0.21, 0.14 × 2.", "The band gap is indirect, from the zone-boundary point k = (0, 0.5, 0) to Γ. The least direct gap lies at Γ. Here k is in the reciprocal axes of the conventional cell."]}, "run_times": {"relaxation_and_ground_state": ["The learned potential PET-OMat, first guess at the structure, which DFT may not use (44 atoms): 16 s on 4 vCPUs (AMD EPYC).", "r²SCAN+U single point, 59 runs (spin-polarised): from 7 s (44 atoms, 12 k-points, light settings) to 65 s (44 atoms, 72 k-points) on 16 vCPUs, summing to 17 min.", "r²SCAN+U single point (44 atoms, 12 k-points, light settings): 23 s on 4 vCPUs (AMD EPYC).", "r²SCAN+U relaxation, 3 runs (44 atoms, spin-polarised, 5 steps): from 23 s (12 k-points) to 48 s (18 k-points) on 16 vCPUs (AMD EPYC), summing to 99 s.", "r²SCAN+U single point with band energies, 2 runs (44 atoms, 72 k-points, spin-polarised): 71 s (bands at 10 k-points) and 2.1 min (bands at 55 k-points) on 16 vCPUs (AMD EPYC).", "Together these used 5.9 vCPU-hours."]}}